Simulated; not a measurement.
{"about": "The threshold displacement energy is the least kinetic energy that one atom of a crystal has to be given for a defect to be left behind. It decides which ions and electrons damage the crystal in plasma etching, ion implantation and electron microscopy, and it depends strongly on the direction of the kick.", "case": "W, bonded to 6 Se, in WSe2 (2H structure), kicked in one direction (about 3° off [1 0 −1 0], 65° from pointing at a bonded neighbour)", "series": ["Displacing W, bonded to 6 Se, in WSe2 (2H structure), as the kick's direction (indexed in hexagonal axes) changes", "Displacing an atom A, bonded to 6 X, in crystals AX2 of the 2H structure, with the kick's direction fixed (about 3° off [1 0 −1 0], 65° from pointing at a bonded neighbour), as the crystal changes"], "method": "Born–Oppenheimer molecular dynamics in r²SCAN, in VASP (plane waves to 300 eV, the PAW files W_sv, Se, the Γ point alone, no spin, and Gaussian smearing of 0.1 eV), in a cell of 150 atoms at the lattice constants of r²SCAN+rVV10. One atom of the relaxed crystal is given the kick, and our own velocity Verlet integrator moves the atoms on VASP's forces. Friction on the half of the atoms that lie farthest from the kick stands in for the rest of the crystal. A trajectory ends once every atom is back on a site of its own element, though not necessarily its first one, or once the damage has stopped changing. What is left is then relaxed, and counts as damage if an atom is still out of place and the cell lies over 0.5 eV above the perfect one. The kick is raised in strides of 20%, or more while no atom gets far, and the first stride that leaves damage is halved. Where an atom first went over 1.8 bonds and came back, at under two thirds of the threshold, the kicks 9.5% on either side are tried too. This is the bulk crystal, in which the next layer stops an atom that would leave a monolayer.", "limits": "The nuclei are classical and start at rest, with no thermal or zero-point motion, which would blur the threshold. The electrons stay in their lowest state without spin, so excited states and doping play no part. The cell as a whole is neutral, though a vacancy and an interstitial in it can take opposite charges. Damage counts as lasting if it's still there at the end, however small the barrier to its healing, so much of it may not survive at room temperature. A stronger kick doesn't always leave more damage, and a narrow window of damage can be missed between the kicks that were tried, or below them.", "tests_of_the_method": "The cell's size, the friction and the rules for ending a trajectory were tested without DFT, on 180 thresholds in eight classical models of Si, diamond, SiC, GaN, CdTe, quartz and MgO, against longer runs in cells of about 4,000 atoms with no friction, and with the damage relaxed in both. Of the thresholds for any damage, 60% were the same and 86% within 20%, but 8% differed by over a factor of 1.5, and those for a vacancy and an interstitial did about as well. In the same models a search in steps of 9.5% found a lower window of damage in a tenth of the cases, a median 30% lower. The PAW files' errors at short range are from two free atoms' energy in r²SCAN, in VASP at 400 eV, less that with all electrons, in PySCF. Of 24 relaxed vacancy–interstitial pairs that were drawn at random (in Al2O3, AlN, GaAs, Ge, MgO, Si3N4, SiC, SiGe, SiO2), and run for 0.5 ps at about 250 K, 24 lasted. ", "lab_check": "In crystals of this sort these thresholds haven't been checked against measurements. In oxides, the same method's least thresholds for O came out 60% and 72% under two measured ones.", "crystal_in_r²SCAN": {"name": "WSe2 (2H structure)", "axes_in_which_directions_are_indexed_Å": {"a": [3.305, 0.0, 0.0], "b": [-1.653, 2.863, 0.0], "c": [0.0, 0.0, 13.18]}, "volume_per_atom_Å³": 20.78, "masses_Da": {"W": 183.84, "Se": 78.97}, "shortest_distance_between_the_supercell's_images_Å": 15.8, "the_struck_atom's_bonds_Å": {"Se": [2.53, 2.53, 2.53, 2.53, 2.53, 2.53]}, "note": "The cell, and so its axes and volume, are r²SCAN+rVV10's.", "the_struck_atom's_Bader_charge": 1.09, "mean_Bader_charges": {"W": 1.09, "Se": -0.55}}, "direction": {"name": "about 3° off [1 0 −1 0], 65° from pointing at a bonded neighbour", "unit_vector": [0.889, 0.457, 0.018], "atoms_near_its_line": [{"element": "Se", "ahead_Å": 0.84, "aside_Å": 2.39}, {"element": "Se", "ahead_Å": 0.9, "aside_Å": 2.37}, {"element": "Se", "ahead_Å": 1.0, "aside_Å": 2.33}, {"element": "Se", "ahead_Å": 1.06, "aside_Å": 2.3}, {"element": "W", "ahead_Å": 2.78, "aside_Å": 1.79}, {"element": "W", "ahead_Å": 2.94, "aside_Å": 1.51}, {"element": "Se", "ahead_Å": 3.78, "aside_Å": 1.74}, {"element": "Se", "ahead_Å": 3.84, "aside_Å": 1.61}]}, "threshold_displacement_energy_in_r²SCAN": {"for_any_lasting_damage": {"eV": 28.4, "between_eV": [27.1, 29.7]}, "for_a_vacancy_and_an_interstitial": {"eV": 28.4, "between_eV": [27.1, 29.7]}, "about": "Each is the middle of the two kicks that it lies between. The second needs an empty site: one that is left over when as many sites as possible are each given an atom of their own, within 0.8 of their shortest bond, or 0.65 for an atom of another element that has a nearer site. The second is usually sought up to three times the first, or 153 eV. The first also counts switched bonds and swapped atoms, if they cost over 0.5 eV. Either counts damage among any of the crystal's elements, and not only the struck one."}, "kicks_tried_in_r²SCAN": [{"kick_eV": 6.91, "outcome": "no damage: the crystal healed", "farthest_move_of_the_struck_atom_Å": 1.03, "most_kinetic_energy_of_another_atom_eV": 0.3, "fs": 121, "steps": 21, "drift_in_energy_as_percent_of_the_kick": 0.5}, {"kick_eV": 11.9, "outcome": "no damage: the crystal healed", "farthest_move_of_the_struck_atom_Å": 1.82, "most_kinetic_energy_of_another_atom_eV": 2.5, "fs": 394, "steps": 66, "drift_in_energy_as_percent_of_the_kick": -0.8}, {"kick_eV": 14.3, "outcome": "no damage: the crystal healed", "farthest_move_of_the_struck_atom_Å": 1.92, "most_kinetic_energy_of_another_atom_eV": 2.8, "fs": 385, "steps": 68, "drift_in_energy_as_percent_of_the_kick": -0.4}, {"kick_eV": 17.2, "outcome": "no damage: the crystal healed", "farthest_move_of_the_struck_atom_Å": 2.03, "most_kinetic_energy_of_another_atom_eV": 3.4, "fs": 447, "steps": 81, "drift_in_energy_as_percent_of_the_kick": -0.7}, {"kick_eV": 20.6, "outcome": "no damage: the crystal healed", "farthest_move_of_the_struck_atom_Å": 2.16, "most_kinetic_energy_of_another_atom_eV": 4.3, "fs": 552, "steps": 106, "drift_in_energy_as_percent_of_the_kick": -0.6}, {"kick_eV": 24.8, "outcome": "no damage: the crystal healed", "farthest_move_of_the_struck_atom_Å": 2.42, "most_kinetic_energy_of_another_atom_eV": 5.5, "fs": 518, "steps": 107, "drift_in_energy_as_percent_of_the_kick": -0.6}, {"kick_eV": 27.1, "outcome": "no damage: the crystal healed", "farthest_move_of_the_struck_atom_Å": 3.06, "most_kinetic_energy_of_another_atom_eV": 6.0, "fs": 588, "steps": 97, "drift_in_energy_as_percent_of_the_kick": 0.0}, {"kick_eV": 29.7, "outcome": "damage (empty sites: 1 W; atoms between sites or sharing one: 1 Se and 1 W)", "farthest_move_of_the_struck_atom_Å": 3.08, "most_kinetic_energy_of_another_atom_eV": 6.7, "stored_energy_eV": 9.06, "fs": 1432, "steps": 212, "drift_in_energy_as_percent_of_the_kick": -1.3}], "course_of_the_weakest_damaging_kick_in_r²SCAN": {"kick_eV": 29.7, "columns": ["fs", "the struck atom's distance from its site, Å", "its kinetic energy, eV", "the cell's potential energy, eV"], "rows": [[9.12, 0.5, 27.42, 2.27], [13.35, 0.73, 25.41, 4.19], [20.03, 1.06, 22.44, 6.85], [29.56, 1.5, 18.55, 9.76], [44.22, 2.04, 7.72, 14.43], [65.75, 2.43, 0.92, 14.89], [97.07, 2.59, 0.1, 18.72], [145.83, 2.73, 0.18, 24.88], [212.35, 2.96, 0.02, 22.82], [317.51, 3.07, 0.19, 17.27], [469.41, 2.65, 0.72, 18.83], [707.26, 2.84, 0.15, 18.76], [1057.03, 2.65, 0.13, 17.61]], "highest_potential_energy": {"eV": 25.44, "as_percent_of_the_kick": 86, "fs": 153.3, "the_struck_atom's_distance_from_its_site_Å": 2.76}, "most_kinetic_energy_of_another_atom": {"element": "W", "eV": 6.7, "fs": 57.2}, "closest_approaches_Å": {"Se–Se": 2.5, "Se–W": 2.06, "W–W": 1.96}, "error_of_the_PAW_files_for_two_free_atoms_that_close_as_percent_of_the_kick": {"Se–W": 0.0, "W–W": 0.9}}, "what_it_leaves_in_r²SCAN": {"kick_eV": 29.7, "the_struck_atom_ends": "sharing a site of Se with an atom of Se, 2.8 Å from its start", "empty_sites": [{"element": "W", "from_the_struck_atom's_site_Å": 0.0}], "atoms_out_of_place": 2, "those_atoms": [{"atom": "the struck W (number 0)", "moved_Å": 2.79, "nearest_site": "Se", "from_that_site_Å": 1.38, "from_the_nearest_empty_site_or_its_periodic_image_Å": 2.79, "shares_that_site_with_number": 15, "neighbours_Å": [["Se", 2.28], ["Se", 2.49], ["Se", 2.49], ["W", 2.53], ["W", 2.53], ["Se", 2.58], ["W", 3.17]]}, {"atom": "another Se (number 15)", "moved_Å": 0.97, "nearest_site": "Se", "from_that_site_Å": 0.97, "from_the_nearest_empty_site_or_its_periodic_image_Å": 5.01, "shares_that_site_with_number": 0, "neighbours_Å": [["W", 2.28], ["W", 2.66], ["Se", 2.96]]}], "atoms_that_took_a_like_atom's_site": 0, "stored_energy_eV": 9.06, "stored_as_percent_of_the_kick": 31}, "energies_by_method": {"about": "Single points in VASP, without spin, on the r²SCAN structures from the kick of 29.7 eV, each less the perfect cell's energy in the same method. They show how far the methods agree on the energies behind the threshold, and aren't thresholds themselves.", "potential_energy_of_its_highest_frame": {"r²SCAN": {"eV": 25.44}, "PBEsol": {"eV": 23.66, "percent_over_r²SCAN": -7.0}, "RPBE": {"eV": 24.22, "percent_over_r²SCAN": -4.8}, "HSE06": {"eV": 26.66, "percent_over_r²SCAN": 4.8}, "with_other_settings": {"r²SCAN on four k-points": {"eV": 25.38, "percent_over_r²SCAN": -0.3}}, "the_methods_agree_on_its_sign": true}, "energy_stored_in_the_relaxed_damage": {"r²SCAN": {"eV": 9.06}, "PBEsol": {"eV": 8.72, "percent_over_r²SCAN": -3.8}, "RPBE": {"eV": 9.03, "percent_over_r²SCAN": -0.4}, "HSE06": {"eV": 9.64, "percent_over_r²SCAN": 6.3}, "with_other_settings": {"r²SCAN on four k-points": {"eV": 9.06, "percent_over_r²SCAN": -0.1}}, "the_methods_agree_on_its_sign": true}, "spin": "In r²SCAN, a start from parallel moments on the atoms around the damage finds no lower state with spin."}, "projectiles_from_r²SCAN's_threshold_for_any_damage": {"about": "The least energy with which each could hand a free atom of this element 28.4 eV, in one head-on collision. These aren't a real ion's thresholds: it loses energy on its way in and pushes on several atoms at once, but in a compound can hand on more by way of another element's atom.", "ions_eV": {"H": 1310.0, "He": 340.0, "B": 135.0, "F": 83.6, "Ar": 48.4, "As": 34.5, "Xe": 29.2}, "electron_keV": 1130.0}, "structures": {"about": "Lengths are in Å, positions are Cartesian, and atoms are counted from 0.", "primitive_cell": {"symbols": ["W", "W", "Se", "Se", "Se", "Se"], "cell": [[3.3054, 0.0, 0.0], [-1.6527, 2.8625, 0.0], [0.0, 0.0, 13.1797]], "positions": [[0.0, 1.9084, 3.2949], [1.6527, 0.9542, 9.8848], [0.0, 1.9084, 8.2177], [1.6527, 0.9542, 4.962], [1.6527, 0.9542, 1.6278], [0.0, 1.9084, 11.5519]]}, "struck_atom_of_the_primitive_cell": 0, "supercell_in_primitive_vectors": [[3, 2, -1], [2, 3, 1], [5, 0, 0]], "struck_atom_of_the_supercell": {"number": 0, "starts_at": [0.0, 1.909, 3.295]}, "supercell_after_the_kick_of_29.7_eV": {"symbols": ["W", "W", "Se", "Se", "Se", "Se", "W", "W", "Se", "Se", "Se", "Se", "W", "W", "Se", "Se", "Se", "Se", "W", "W", "Se", "Se", "Se", "Se", "W", "W", "Se", "Se", "Se", "Se", "W", "W", "Se", "Se", "Se", "Se", "W", "W", "Se", "Se", "Se", "Se", "W", "W", "Se", "Se", "Se", "Se", "W", "W", "Se", "Se", "Se", "Se", "W", "W", "Se", "Se", "Se", "Se", "W", "W", "Se", "Se", "Se", "Se", "W", "W", "Se", "Se", "Se", "Se", "W", "W", "Se", "Se", "Se", "Se", "W", "W", "Se", "Se", "Se", "Se", "W", "W", "Se", "Se", "Se", "Se", "W", "W", "Se", "Se", "Se", "Se", "W", "W", "Se", "Se", "Se", "Se", "W", "W", "Se", "Se", "Se", "Se", "W", "W", "Se", "Se", "Se", "Se", "W", "W", "Se", "Se", "Se", "Se", "W", "W", "Se", "Se", "Se", "Se", "W", "W", "Se", "Se", "Se", "Se", "W", "W", "Se", "Se", "Se", "Se", "W", "W", "Se", "Se", "Se", "Se", "W", "W", "Se", "Se", "Se", "Se"], "cell": [[6.6108, 5.7251, -13.1797], [1.6527, 8.5876, 13.1797], [16.5269, 0.0, 0.0]], "positions": [[2.25, 3.21, 4.32], [1.66, 0.95, 9.91], [0.01, 1.92, 8.23], [1.71, 0.87, 4.97], [1.54, 0.83, 1.5], [-0.01, 1.91, 11.56], [3.33, 1.36, 2.99], [4.97, 0.95, 9.92], [3.32, 1.92, 8.27], [4.95, 0.82, 4.86], [5.15, 0.82, 1.43], [3.31, 1.9, 11.58], [1.19, 5.08, 3.0], [3.32, 3.82, 9.94], [1.67, 4.78, 8.27], [3.77, 4.09, 5.77], [3.11, 3.71, 1.94], [1.65, 4.78, 11.58], [6.6, 1.85, 3.26], [8.27, 0.95, 9.9], [6.61, 1.92, 8.26], [8.24, 0.9, 4.94], [8.28, 0.93, 1.6], [6.62, 1.89, 11.59], [4.88, 4.73, 3.44], [6.64, 3.81, 9.96], [5.01, 4.81, 8.35], [6.64, 3.73, 4.96], [6.49, 3.81, 1.68], [4.97, 4.78, 11.61], [3.24, 7.67, 3.26], [4.97, 6.71, 9.96], [3.32, 7.63, 8.26], [4.89, 6.76, 4.96], [4.88, 6.59, 1.69], [3.29, 7.66, 11.6], [9.88, 1.89, 3.29], [11.58, 0.96, 9.89], [9.92, 1.91, 8.23], [11.54, 0.94, 4.95], [11.53, 0.94, 1.62], [9.93, 1.9, 11.55], [8.21, 4.74, 3.29], [9.93, 3.82, 9.9], [8.26, 4.77, 8.26], [9.88, 3.8, 4.95], [9.85, 3.79, 1.61], [8.3, 4.78, 11.59], [6.55, 7.62, 3.29], [8.27, 6.68, 9.92], [6.61, 7.64, 8.26], [8.21, 6.65, 4.95], [8.19, 6.65, 1.62], [6.64, 7.66, 11.59], [4.92, 10.49, 3.29], [6.62, 9.55, 9.91], [4.96, 10.49, 8.24], [6.57, 9.53, 4.95], [6.55, 9.51, 1.61], [4.96, 10.51, 11.57], [13.2, 1.87, 3.27], [14.88, 0.95, 9.88], [13.23, 1.91, 8.21], [14.9, 0.98, 4.86], [14.82, 0.93, 1.61], [13.23, 1.91, 11.55], [11.51, 4.75, 3.27], [13.23, 3.82, 9.88], [11.57, 4.77, 8.22], [13.19, 3.81, 4.92], [13.14, 3.79, 1.6], [11.59, 4.77, 11.55], [9.85, 7.6, 3.28], [11.58, 6.68, 9.89], [9.91, 7.63, 8.23], [11.52, 6.66, 4.93], [11.49, 6.65, 1.6], [9.94, 7.65, 11.55], [8.21, 10.47, 3.27], [9.92, 9.55, 9.89], [8.26, 10.5, 8.23], [9.87, 9.52, 4.93], [9.85, 9.5, 1.6], [8.28, 10.51, 11.55], [6.56, 13.37, 3.28], [8.27, 12.41, 9.89], [6.61, 13.36, 8.22], [8.24, 12.39, 4.92], [8.19, 12.36, 1.6], [6.61, 13.36, 11.55], [14.79, 4.77, 3.23], [16.53, 3.82, 9.91], [14.89, 4.77, 8.23], [16.48, 3.93, 4.98], [16.35, 3.79, 1.51], [14.87, 4.78, 11.56], [13.15, 7.64, 3.25], [14.88, 6.68, 9.89], [13.23, 7.63, 8.22], [14.83, 6.72, 4.87], [14.78, 6.71, 1.58], [13.23, 7.64, 11.55], [11.53, 10.44, 3.25], [13.23, 9.54, 9.88], [11.57, 10.5, 8.22], [13.18, 9.53, 4.92], [13.17, 9.52, 1.57], [11.58, 10.5, 11.55], [9.87, 13.29, 3.22], [11.57, 12.41, 9.89], [9.92, 13.37, 8.23], [11.57, 12.36, 4.87], [11.54, 12.32, 1.57], [9.92, 13.35, 11.56], [16.46, 7.74, 3.2], [18.19, 6.69, 9.92], [16.54, 7.63, 8.23], [18.06, 6.75, 4.87], [18.15, 6.92, 1.43], [16.52, 7.64, 11.57], [14.84, 10.48, 3.24], [16.53, 9.54, 9.89], [14.88, 10.5, 8.22], [16.47, 9.57, 4.92], [16.49, 9.61, 1.54], [14.87, 10.5, 11.55], [13.28, 13.26, 3.2], [14.88, 12.4, 9.89], [13.23, 13.37, 8.23], [14.86, 12.36, 4.92], [14.91, 12.34, 1.54], [13.23, 13.35, 11.56], [18.13, 10.51, 3.25], [19.84, 9.55, 9.91], [18.19, 10.49, 8.23], [19.77, 9.56, 4.94], [19.82, 9.58, 1.61], [18.18, 10.51, 11.55], [16.51, 13.32, 3.25], [18.18, 12.41, 9.89], [16.53, 13.37, 8.23], [18.15, 12.39, 4.94], [18.18, 12.41, 1.59], [16.53, 13.35, 11.55], [19.8, 13.35, 3.28], [21.49, 12.41, 9.89], [19.84, 13.36, 8.22], [21.45, 12.39, 4.95], [21.45, 12.39, 1.62], [19.84, 13.36, 11.55]]}}, "run_times": ["r²SCAN+rVV10 relaxation of the crystal's own cell in VASP (6 atoms): 767 s on 16 vCPUs (AMD EPYC).", "r²SCAN relaxation in VASP (150 atoms): 704 s on 32 vCPUs (AMD EPYC).", "a leg of a r²SCAN trajectory in VASP, 9 runs (150 atoms): 1,672 to 7,273 s each on 32 vCPUs (AMD EPYC, Intel Xeon).", "r²SCAN relaxation after a trajectory, in VASP (150 atoms): 1,205 s on 32 vCPUs (AMD EPYC).", "single points in VASP (r²SCAN, PBEsol, RPBE), 3 runs (150 atoms): 282 to 371 s each on 32 vCPUs (AMD EPYC).", "single point in VASP (r²SCAN), 4 runs (150 atoms): 548 to 978 s each on 32 vCPUs (AMD EPYC, Intel Xeon).", "single points in VASP (r²SCAN, HSE06), 3 runs (150 atoms): 2,644 to 3,723 s each on 32 vCPUs (AMD EPYC, Intel Xeon).", "r²SCAN single point in VASP, with Bader's charges by critic2 (150 atoms): 245 s on 32 vCPUs (AMD EPYC)."]}